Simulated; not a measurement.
{"formula": "AgAu4In", "space_group": "Cmmm", "property": "relaxed structure and formation energy", "method": {"name": "r²SCAN", "program": "dft", "known_error": "On alloys and other crystals with few anions or none in our tests, it missed measured formation enthalpies by 0.05 eV per atom and volumes by 1.5% on average. Its competing phases and elements may have used any of our builds. Put on one zero, their energies agreed within 0.13 meV per atom in nine of ten, but about one magnetic run in fifty ended in another state."}, "notes": ["A learned potential took the relaxation's first steps, and DFT finished it. No distortion of lower symmetry was looked for, except any that an order of spins or orbitals brings, so the crystal may be unstable against one.", "The values with spin–orbit coupling rest on a further run, with no atom moved. All the others leave it out.", "The hull is built from a list of measured and predicted phases of these elements, in the same method. Most of those were relaxed by a learned potential and then loosely by DFT, which in a few left the potential's cell as it was.", "In our tests the cohesive energies of 22 transition metals missed by 0.4 eV per atom on average, and a compound carries its elements' errors in proportion.", "The states at the Fermi level are averaged over about 0.1 eV.", "A label such as Au1 counts that element's sites, in the structure's order.", "The formation energy is relative to fcc Ag, fcc Au and tetragonal In."], "caution": "Some of these results are doubtful; see the notes after them.", "structure": {"cell": {"a": 4.972, "b": 8.906, "c": 4.941}, "sites": [["Ag", "2a", 0, 0, 0], ["Au", "4i", 0, 0.334, 0], ["Au", "4j", 0, 0.1654, 0.5], ["In", "2c", 0.5, 0, 0.5]], "relaxed_in": "r²SCAN", "before_relaxation": {"source": "a calculated one from the Alexandria database", "space_group": "Cmmm", "cell": {"a": 4.907, "b": 9.319, "c": 4.915}, "sites": [["Ag", "2a", 0, 0, 0], ["Au", "4i", 0, 0.3346, 0], ["Au", "4j", 0, 0.1656, 0.5], ["In", "2c", 0.5, 0, 0.5]]}}, "values": {"formation_energy_eV_per_atom": -0.104, "energy_above_hull_meV_per_atom": 29, "cohesive_energy_eV_per_atom": 3.26, "band_gap_eV": 0.0, "states_at_fermi_level_per_eV_per_atom": 0.29, "unenhanced_sommerfeld_coefficient_mJ_per_K2_per_mol_of_atoms": 0.68, "density_g_per_cm3": 15.34, "volume_Å3_per_atom": 18.23, "magnetic_order": "none", "formation_energy_with_spin_orbit_eV_per_atom": -0.099, "band_gap_with_spin_orbit_eV": 0.0, "states_at_fermi_level_with_spin_orbit_per_eV_per_atom": 0.3, "dimensions_of_bonding": 3, "is_polar": false, "nearest_neighbours_Å": {"Ag–Au": 2.88, "Au–In": 2.88}, "neighbours": {"Ag": "10 Au (4 at 2.88, 4 at 2.89 and 2 at 2.97 Å)", "Au1": "2 In at 2.88 Å, 5 Au (2 at 2.89, 2 at 2.90 and 1 at 2.96 Å) and 3 Ag (2 at 2.89 and 1 at 2.97 Å)", "Au2": "2 Ag at 2.88 Å, 3 In (2 at 2.89 and 1 at 2.98 Å) and 5 Au (2 at 2.89, 2 at 2.91 and 1 at 2.95 Å)", "In": "10 Au (4 at 2.88, 4 at 2.89 and 2 at 2.98 Å)"}, "shortest_distances_of_other_pairs_Å": {"Ag–In": 3.5}, "lowest_mixture_of_other_formulas": [{"formula": "AgAu3", "space_group": "Pm-3m", "share_of_atoms": 0.667, "formation_energy_eV_per_atom": -0.06, "structure_is_from": "the Materials Project"}, {"formula": "AuIn", "space_group": "Cmcm", "share_of_atoms": 0.333, "formation_energy_eV_per_atom": -0.28, "structure_is_from": "our own calculations"}], "energy_above_that_mixture_meV_per_atom": 29}, "notes_on_the_results": {"notes": ["In a separate calculation of its elastic constants at 0 K, a strain lowered the structure's energy, so it came out mechanically unstable. These values are for it undistorted.", "Another structure of this formula, one from Alexandria in space group C2/m, lies 14 meV per atom below the crystal. That structure has a formation energy of −0.117 eV per atom and 18.1 Å³ per atom, and is listed with 6 atoms in its primitive cell. On its own mesh of k-points, that structure's gap is zero in r²SCAN.", "No lower state came from starting with parallel spins."]}, "run_times": {"relaxation_and_ground_state": ["The learned potential PET-MAD, first guess at the structure, which DFT may not use (6 atoms): 14 s on 4 vCPUs (AMD EPYC).", "r²SCAN single point, 5 runs (6 atoms): from 9 s (96 k-points, spin-polarised) to 21 s (800 k-points) on 4 vCPUs (AMD EPYC), summing to 62 s.", "r²SCAN relaxation (6 atoms, 360 k-points, 8 steps): 23 s on 4 vCPUs (AMD EPYC).", "r²SCAN relaxation (6 atoms, 800 k-points, 7 steps): 14 s on 16 vCPUs (AMD EPYC).", "r²SCAN single point with band energies (6 atoms, 448 k-points, bands at 342 k-points): 10 s on 16 vCPUs (AMD EPYC).", "r²SCAN single point with density of states (6 atoms, 216 k-points, 1,728-point k-mesh for the density of states): 28 s on 4 vCPUs (AMD EPYC).", "r²SCAN+SOC single point with density of states (6 atoms, 216 k-points, 1,728-point k-mesh for the density of states): 23 s on 16 vCPUs (AMD EPYC).", "Together these used 21 vCPU-minutes."]}}